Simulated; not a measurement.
{"series": "GaN with n Mg on cation sites and n Hf on cation sites, in a cell of 48 formula units, as a film at -2% strain", "what_changes": "the number n", "about": "These values are gathered from the members' own records, and the series may have further members that aren't given here. A pair of members is compared in the methods that have both. The methods disagree on it if two put it in opposite orders, each by more than any stated margin, and it's otherwise too close to tell if one is within that margin. Signs are counted likewise. A percentage is null where the mean size is within the margin. Agreement between methods doesn't show that they're right.", "quantities": [{"quantity": "the wurtzite phase's gap, in eV", "methods_and_checks": ["DFT, from structures that the learned potential PET-MAD proposed. Each semilocal functional has its own relaxations, and any other method is a single point on those of r²SCAN+rVV10. A film is a bulk cell, strained from its own composition's stress-free wurtzite phase. The gap counts a defect's level. The nearest checks against measurements follow. The HSE06 gap, against AlScN, AlBN, AlYN and ZnMgO films: 12% off on 13 values (mark 10%); the changes are 39% off; 7 of 8 go the right way. This missed our marks."], "members": [{"member": "n = 0 (Ga48N48)", "r²SCAN+rVV10": 2.44, "r²SCAN": 2.43, "PBEsol": 1.95, "LDA": 2.18, "HSE06": 3.35, "G₀W₀@r²SCAN": 3.72}, {"member": "n = 4 (Ga40Mg4Hf4N48)", "r²SCAN+rVV10": 2.3, "r²SCAN": 2.31, "PBEsol": 1.82, "LDA": 2.03, "HSE06": 3.16}, {"member": "n = 8 (Ga32Mg8Hf8N48)", "r²SCAN+rVV10": 2.12, "r²SCAN": 2.12, "PBEsol": 1.64, "LDA": 1.82, "HSE06": 2.92}], "agreement": {"margin": 0.03, "all methods": {"on_each_member's_sign": {"agree": 3, "disagree": 0}, "on_each_pair's_order": {"agree": 3, "disagree": 0}}, "r²SCAN against r²SCAN+rVV10": {"on_each_member's_sign": {"agree": 3, "disagree": 0}, "on_each_pair's_order": {"agree": 3, "disagree": 0}, "mean_difference": 0.0, "mean_absolute_difference_as_percent_of_the_mean_size": 0.3, "mean_absolute_difference_in_changes_between_members_as_percent_of_their_mean_size": 6.3}, "PBEsol against r²SCAN+rVV10": {"on_each_member's_sign": {"agree": 3, "disagree": 0}, "on_each_pair's_order": {"agree": 3, "disagree": 0}, "mean_difference": -0.483, "mean_absolute_difference_as_percent_of_the_mean_size": 21.1, "mean_absolute_difference_in_changes_between_members_as_percent_of_their_mean_size": 3.1}, "LDA against r²SCAN+rVV10": {"on_each_member's_sign": {"agree": 3, "disagree": 0}, "on_each_pair's_order": {"agree": 3, "disagree": 0}, "mean_difference": -0.277, "mean_absolute_difference_as_percent_of_the_mean_size": 12.1, "mean_absolute_difference_in_changes_between_members_as_percent_of_their_mean_size": 12.5}, "HSE06 against r²SCAN+rVV10": {"on_each_member's_sign": {"agree": 3, "disagree": 0}, "on_each_pair's_order": {"agree": 3, "disagree": 0}, "mean_difference": 0.857, "mean_absolute_difference_as_percent_of_the_mean_size": 37.5, "mean_absolute_difference_in_changes_between_members_as_percent_of_their_mean_size": 34.4}}}, {"quantity": "the barrier to uniform reversal by the layered hexagonal structure, in meV per formula unit", "methods_and_checks": ["DFT, from structures that the learned potential PET-MAD proposed. Each semilocal functional has its own relaxations, and any other method is a single point on those of r²SCAN+rVV10. A film is a bulk cell, strained from its own composition's stress-free wurtzite phase. A barrier is its top over the starting state, so it leaves out the larger climb from any lower structure on the way. Barriers have no measured values. The nearest checks against measurements follow, for r²SCAN+rVV10. The steepest slope of a uniform reversal's energy against its polarisation, in stress-free cells, against alloy films' coercive fields: 4.0 times as large on 9 values (mark 50%). This missed our marks. In clamped AlScN it's 6 times. Films switch by nuclei and moving walls. That slope's relative changes, against those of coercive fields: the changes are 39% off; 12 of 14 go the right way. This met our marks."], "members": [{"member": "n = 0 (Ga48N48)", "r²SCAN+rVV10": 705.4, "r²SCAN": 683.9, "PBEsol": 672.4, "LDA": 710.8, "HSE06": 693.9, "RPA@r²SCAN": 721.7}, {"member": "n = 4 (Ga40Mg4Hf4N48)", "r²SCAN+rVV10": 551.0, "r²SCAN": 538.4, "PBEsol": 523.8, "LDA": 551.4, "HSE06": 548.1}, {"member": "n = 8 (Ga32Mg8Hf8N48)", "r²SCAN+rVV10": 462.4, "r²SCAN": 455.9, "PBEsol": 438.7, "LDA": 459.6, "HSE06": 464.3}], "agreement": {"margin": 2.0, "all methods": {"on_each_member's_sign": {"agree": 3, "disagree": 0}, "on_each_pair's_order": {"agree": 3, "disagree": 0}}, "r²SCAN against r²SCAN+rVV10": {"on_each_member's_sign": {"agree": 3, "disagree": 0}, "on_each_pair's_order": {"agree": 3, "disagree": 0}, "mean_difference": -13.5, "mean_absolute_difference_as_percent_of_the_mean_size": 2.4, "mean_absolute_difference_in_changes_between_members_as_percent_of_their_mean_size": 6.2}, "PBEsol against r²SCAN+rVV10": {"on_each_member's_sign": {"agree": 3, "disagree": 0}, "on_each_pair's_order": {"agree": 3, "disagree": 0}, "mean_difference": -28.0, "mean_absolute_difference_as_percent_of_the_mean_size": 4.9, "mean_absolute_difference_in_changes_between_members_as_percent_of_their_mean_size": 3.8}, "LDA against r²SCAN+rVV10": {"on_each_member's_sign": {"agree": 3, "disagree": 0}, "on_each_pair's_order": {"agree": 3, "disagree": 0}, "mean_difference": 1.0, "mean_absolute_difference_as_percent_of_the_mean_size": 0.5, "mean_absolute_difference_in_changes_between_members_as_percent_of_their_mean_size": 3.4}, "HSE06 against r²SCAN+rVV10": {"on_each_member's_sign": {"agree": 3, "disagree": 0}, "on_each_pair's_order": {"agree": 3, "disagree": 0}, "mean_difference": -4.17, "mean_absolute_difference_as_percent_of_the_mean_size": 0.9, "mean_absolute_difference_in_changes_between_members_as_percent_of_their_mean_size": 5.5}}}, {"quantity": "the barrier on the lowest free path found, in meV per formula unit", "methods_and_checks": ["DFT, from structures that the learned potential PET-MAD proposed. Each semilocal functional has its own relaxations, and any other method is a single point on those of r²SCAN+rVV10. A film is a bulk cell, strained from its own composition's stress-free wurtzite phase. A barrier is its top over the starting state, so it leaves out the larger climb from any lower structure on the way. On a free path the rows of atoms needn't reverse in step, so its barrier depends on the cell's size. The main method is r²SCAN+rVV10. The other methods have only the saddle that is highest in the main one. Barriers have no measured values. The nearest checks against measurements follow, for r²SCAN+rVV10. The steepest slope of a uniform reversal's energy against its polarisation, in stress-free cells, against alloy films' coercive fields: 4.0 times as large on 9 values (mark 50%). This missed our marks. In clamped AlScN it's 6 times. Films switch by nuclei and moving walls. That slope's relative changes, against those of coercive fields: the changes are 39% off; 12 of 14 go the right way. This met our marks."], "members": [{"member": "n = 0 (Ga48N48)", "r²SCAN+rVV10": 141.5, "r²SCAN": 133.8, "PBEsol": 132.8, "LDA": 142.3, "HSE06": 131.4}, {"member": "n = 4 (Ga40Mg4Hf4N48)", "r²SCAN+rVV10": 113.7, "r²SCAN": 107.0, "PBEsol": 105.8, "LDA": 113.5, "HSE06": 104.2}, {"member": "n = 8 (Ga32Mg8Hf8N48)", "r²SCAN+rVV10": 87.4, "r²SCAN": 81.3, "PBEsol": 81.5, "LDA": 87.8, "HSE06": 78.1}], "agreement": {"margin": 2.0, "all methods": {"on_each_member's_sign": {"agree": 3, "disagree": 0}, "on_each_pair's_order": {"agree": 3, "disagree": 0}}, "r²SCAN against r²SCAN+rVV10": {"on_each_member's_sign": {"agree": 3, "disagree": 0}, "on_each_pair's_order": {"agree": 3, "disagree": 0}, "mean_difference": -6.83, "mean_absolute_difference_as_percent_of_the_mean_size": 6.0, "mean_absolute_difference_in_changes_between_members_as_percent_of_their_mean_size": 3.0}, "PBEsol against r²SCAN+rVV10": {"on_each_member's_sign": {"agree": 3, "disagree": 0}, "on_each_pair's_order": {"agree": 3, "disagree": 0}, "mean_difference": -7.5, "mean_absolute_difference_as_percent_of_the_mean_size": 6.6, "mean_absolute_difference_in_changes_between_members_as_percent_of_their_mean_size": 5.2}, "LDA against r²SCAN+rVV10": {"on_each_member's_sign": {"agree": 3, "disagree": 0}, "on_each_pair's_order": {"agree": 3, "disagree": 0}, "mean_difference": 0.333, "mean_absolute_difference_as_percent_of_the_mean_size": 0.4, "mean_absolute_difference_in_changes_between_members_as_percent_of_their_mean_size": 1.8}, "HSE06 against r²SCAN+rVV10": {"on_each_member's_sign": {"agree": 3, "disagree": 0}, "on_each_pair's_order": {"agree": 3, "disagree": 0}, "mean_difference": -9.63, "mean_absolute_difference_as_percent_of_the_mean_size": 8.4, "mean_absolute_difference_in_changes_between_members_as_percent_of_their_mean_size": 1.5}}}, {"quantity": "the polarisation that reverses by the layered hexagonal structure, in μC/cm²", "methods_and_checks": ["DFT, from structures that the learned potential PET-MAD proposed. Each semilocal functional has its own relaxations, and any other method is a single point on those of r²SCAN+rVV10. A film is a bulk cell, strained from its own composition's stress-free wurtzite phase. The nearest checks against measurements follow, for r²SCAN+rVV10. The polarisation, against the remanent one of AlScN, AlBN, AlYN, AlGdN, GaScN and ZnMgO films: 7% off on 15 values (mark 10%); the changes are 37% off; 6 of 6 go the right way. This met our marks."], "members": [{"member": "n = 0 (Ga48N48)", "r²SCAN+rVV10": 142.6, "r²SCAN": 142.0, "PBEsol": 141.9, "LDA": 145.2}, {"member": "n = 4 (Ga40Mg4Hf4N48)", "r²SCAN+rVV10": 135.8, "r²SCAN": 135.1, "PBEsol": 135.5, "LDA": 138.3}, {"member": "n = 8 (Ga32Mg8Hf8N48)", "r²SCAN+rVV10": 130.4, "r²SCAN": 129.8, "PBEsol": 130.2, "LDA": 132.8}], "agreement": {"margin": 0.3, "all methods": {"on_each_member's_sign": {"agree": 3, "disagree": 0}, "on_each_pair's_order": {"agree": 3, "disagree": 0}}, "r²SCAN against r²SCAN+rVV10": {"on_each_member's_sign": {"agree": 3, "disagree": 0}, "on_each_pair's_order": {"agree": 3, "disagree": 0}, "mean_difference": -0.633, "mean_absolute_difference_as_percent_of_the_mean_size": 0.5, "mean_absolute_difference_in_changes_between_members_as_percent_of_their_mean_size": 0.8}, "PBEsol against r²SCAN+rVV10": {"on_each_member's_sign": {"agree": 3, "disagree": 0}, "on_each_pair's_order": {"agree": 3, "disagree": 0}, "mean_difference": -0.4, "mean_absolute_difference_as_percent_of_the_mean_size": 0.3, "mean_absolute_difference_in_changes_between_members_as_percent_of_their_mean_size": 4.1}, "LDA against r²SCAN+rVV10": {"on_each_member's_sign": {"agree": 3, "disagree": 0}, "on_each_pair's_order": {"agree": 3, "disagree": 0}, "mean_difference": 2.5, "mean_absolute_difference_as_percent_of_the_mean_size": 1.8, "mean_absolute_difference_in_changes_between_members_as_percent_of_their_mean_size": 1.6}}}]}